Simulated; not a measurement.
{"formula": "Na5GaSn2", "space_group": "P2_1/m", "property": "electric field gradients and quadrupole couplings", "method": {"name": "r²SCAN", "program": "dft", "known_error": "In our tests on 74 crystals, 83 quadrupole couplings of various elements lay typically 10% from the measured ones, and within 25% four times in five, though small ones can be far off."}, "notes": ["The gradients are for atoms at rest. Vzz is the tensor's principal value of largest size. A coupling is the size of eQVzz/h, for the isotope's tabulated quadrupole moment Q (Stone, IAEA, INDC(NDS)-0833, 2021). A site's number counts its element's sites in the structure's order.", "Spin–orbit coupling is left out, which can move the gradients at and beside Sn. In our tests it moved some heavy elements' by next to nothing, and Bi's in Bi₂Se₃ by over half."], "caution": "Some of these results are doubtful; see the notes after them.", "values": {"sites": {"Na1": {"Vzz_1e21_V_per_m2": 1.44, "asymmetry": 0.54, "isotope": "23Na", "quadrupole_coupling_size_MHz": 3.62, "highest_NQR_line_MHz": 1.9}, "Na2": {"Vzz_1e21_V_per_m2": 1.23, "asymmetry": 0.27, "isotope": "23Na", "quadrupole_coupling_size_MHz": 3.1, "highest_NQR_line_MHz": 1.57}, "Na3": {"Vzz_1e21_V_per_m2": -0.57, "asymmetry": 0.61, "isotope": "23Na", "quadrupole_coupling_size_MHz": 1.45, "highest_NQR_line_MHz": 0.766}, "Ga": {"Vzz_1e21_V_per_m2": -16.0, "asymmetry": 0.03, "Vzz_axis": "towards a neighbouring Sn", "isotope": "69Ga", "quadrupole_coupling_size_MHz": 66.0, "highest_NQR_line_MHz": 33.0}, "Sn1": {"Vzz_1e21_V_per_m2": -3.41, "asymmetry": 0.9}, "Sn2": {"Vzz_1e21_V_per_m2": 4.36, "asymmetry": 0.99}}}, "structure": {"cell": {"a": 5.806, "b": 9.632, "c": 8.757, "beta": 97.34}, "sites": [["Na", "2e", 0.0716, 0.25, 0.4775], ["Na", "4f", 0.1801, 0.5765, 0.8912], ["Na", "4f", 0.4133, 0.5766, 0.3077], ["Ga", "2e", 0.3109, 0.25, 0.0955], ["Sn", "2e", 0.0752, 0.25, 0.8333], ["Sn", "2e", 0.549, 0.25, 0.3575]], "relaxed_in": "r²SCAN", "starting_structure": "a guess, made by putting other elements into another crystal's structure, and relaxing or resizing it with learned potentials"}, "ground_state": {"method": "r²SCAN", "program": "dft", "energy_above_hull_meV_per_atom": 18, "magnetic_order": "none"}, "notes_on_the_results": {"notes": ["By Löwdin's projections, Ga's p orbital along the axis of Vzz holds 0.85 electrons, and the two across it 0.75 each on average. These counts move charge from anions to cations, so they compare only between sites with like neighbours, and to about 0.03 electron. In our tests an imbalance of under 0.2 electron followed the gradient poorly.", "Where the asymmetry is near 1, Vzz's sign and axis say little.", "The remaining notes are on the crystal's structure and ground state.", "In r²SCAN, a gap as narrow as this crystal's is often half the real one, or less."]}, "run_times": {"this_property": ["r²SCAN single point with electric field gradients (16 atoms, 84 k-points): 11 s on 16 vCPUs (Intel Xeon).", "r²SCAN single point (16 atoms, 84 k-points): 7 s on 16 vCPUs (AMD EPYC).", "Together these used 4.8 vCPU-minutes."]}}